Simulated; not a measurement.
{"formula": "Cs2I4O11", "space_group": "P2_1/c", "property": "point defect", "of": {"defect": "interstitial O"}, "method": {"name": "HSE06 supercell at one k-point, with the atoms held where r²SCAN left them after a search in PBEsol, and corrected for its size", "program": "VASP 6.6.1, with our DFT code for the band gap and the permittivities, and pydefect 0.10.1 for the correction"}, "notes": ["Charges from +2 to −2 were calculated, in a supercell of 136 atoms whose images lie 14.8 Å apart. There, at one mean-value k-point, away from Γ, VASP relaxed 18 defect structures with PBEsol, and then, with r²SCAN, the best at each charge that the defect held. A relaxation stops, often at its first step in the second functional, once it is predicted to gain under 4 meV more in the first or 8 meV in the second, and that gain is counted. One that runs out of steps may have up to 50 meV left. The size correction (after Kumagai and Oba) uses a static permittivity of 9 to 34 by axis.", "Each charge's spin was chosen at a k-point that splits degenerate levels, and in PBEsol unless another came close there, so a higher one may be the true one. Only its likeliest places were calculated, so a lower one may have been missed. Only the nearest neighbours are listed, so longer bonds may be left out.", "The remaining notes are on the crystal's structure and ground state.", "The gap in r²SCAN is typically 20 to 30% too narrow, by our tests."], "caution": "Some of these results are doubtful; see the notes after them.", "structure": {"cell": {"a": 12.818, "b": 7.474, "c": 16.241, "beta": 121.85}, "sites": [["Cs", "4e", 0.1247, 0.2459, 0.0606], ["Cs", "4e", 0.37, 0.2474, 0.4288], ["I", "4e", 0.009, 0.5166, 0.2343], ["I", "4e", 0.2324, 0.7207, 0.731], ["I", "4e", 0.27, 0.7232, 0.4953], ["I", "4e", 0.4929, 0.037, 0.738], ["O", "4e", 0.0613, 0.7455, 0.7202], ["O", "4e", 0.0776, 0.5317, 0.8936], ["O", "4e", 0.1074, 0.1147, 0.2501], ["O", "4e", 0.1583, 0.6781, 0.6033], ["O", "4e", 0.1635, 0.548, 0.4208], ["O", "4e", 0.2371, 0.5387, 0.2347], ["O", "4e", 0.3286, 0.7066, 0.9201], ["O", "4e", 0.3867, 0.1142, 0.2433], ["O", "4e", 0.3975, 0.0349, 0.6078], ["O", "4e", 0.3979, 0.5791, 0.5774], ["O", "4e", 0.4109, 0.7452, 0.7521]], "relaxed_in": "r²SCAN", "starting_structure": "a measured one from the Crystallography Open Database"}, "values": {"host_band_gap_eV": 4.33, "stable_charges": null, "transition_levels": [{"charges": "+2/+1", "above_valence_band_eV": 1.44, "below_conduction_band_eV": 2.89}, {"charges": "+1/-2", "above_valence_band_eV": null, "below_conduction_band_eV": null}]}, "ground_state": {"method": "r²SCAN", "program": "our DFT code", "energy_above_hull_meV_per_atom": 0, "magnetic_order": "none"}, "notes_on_the_results": {"notes": ["VASP then ran HSE06 on five of the defect's structures and on the perfect cell, with the atoms held. Those are the states that were stable in r²SCAN or might become so, and the hybrid hasn't tested any other charge. The valence-band top is the perfect cell's highest level, moved by r²SCAN's step from its k-point to the true top, and the gap of 4.3 eV is HSE06's by our DFT code. These values leave out spin–orbit coupling, which narrows the ground state's gap by 0.07 eV.", "The study in r²SCAN has these doubts. The closed shell at a charge of 0 came out unstable beside a stable open one, from whose structure it wasn't started. So a lower form or spin of it may have been missed, and its energy and levels aren't settled. The hybrid ran only on its structures, so a level beside a charge of 0 isn't settled here either.", "As the Fermi level rises through the gap, the defect's charge seems to go from +2 to +1, then −2. (+2/+1) lies 1.44 eV above the valence-band top and 2.89 eV below the conduction-band bottom. (+1/−2) isn't settled, and came out 1.73 eV above the valence-band top and 2.60 eV below the conduction-band bottom. It takes more than one electron at once (negative U), and there the charge 0 lies 0.19 eV higher and −1 lies 0.97 eV higher.", "Counting from the valence-band top, the study from r²SCAN's energies, in the same gap, has (+2/+1) at 1.39 eV; (+1/−2) at 1.70 eV. Not all of that study's levels are settled.", "At a charge of −2, it has 1 I at 1.83 Å, and 3 O atoms have moved 0.7 to 1.0 Å away from it. At a charge of +1, with one unpaired electron and 93% of the atoms' spin on two O, it has 1 O at 1.30 Å. At a charge of +2, with two unpaired electrons and 96% of the atoms' spin on two O, it has 1 O at 1.23 Å.", "At a charge of +2, HSE06 leaves a force of 2.0 eV/Å, net of any in the perfect cell, on an atom, so that state might gain up to some tenths of an eV by relaxing.", "Not every starting structure settled in the search for a distortion that traps a hole at a charge of −2, so a lower state at a charge of −1 may have been missed.", "HSE06 often makes so wide a gap too narrow, by a few tenths of an eV or, in the widest, by over 2 eV, so levels may lie further from one edge or both than is given, and one just inside the true gap may be missed."], "on_the_method": {"known_error": "This sort of defect wasn't checked systematically, but donors' levels deeper than 0.1 eV were 0.3 eV from measured ones on average, and anion vacancies' 0.5 eV."}}, "run_times": {"this_property": ["Our DFT code, r²SCAN single point (68 atoms, 12 k-points): 31 s on 16 vCPUs (Intel Xeon).", "Our DFT code, HSE06 single point with band energies (68 atoms, 4 k-points, bands at 2 k-points): 6.9 min on 32 vCPUs (Intel Xeon).", "Our DFT code, r²SCAN single point with band energies (68 atoms, 16 k-points, bands at 4 k-points): 35 s on 16 vCPUs (Intel Xeon).", "Our DFT code, r²SCAN DFPT Γ-point phonons, permittivity and Born charges with their ground state (68 atoms, 12 k-points, further k-points of its own for the field's response): 17 min on 16 vCPUs (Intel Xeon).", "pydefect, finite-size charge corrections, 29 runs: 2 to 4 s each on 4 vCPUs, summing to 81 s.", "Its runs, timed or not, include those on the perfect crystal, and the semilocal search for the defect's structures."]}}